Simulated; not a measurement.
{"formula": "Li3Ag3CuF8", "space_group": "C2/m", "property": "Bader charges", "method": {"name": "r²SCAN+U (U = 3 eV on Cu), with Bader's analysis of the density", "program": "our DFT code", "known_error": "In our tests on over 100 crystals, our DFT code's and VASP's mean charges of an element differed by 0.01 e in the median, and by about 0.3 e at most, in perchlorates, where our DFT code's match a calculation with all the electrons."}, "notes": ["A Bader charge is not an oxidation state: in a salt it's usually smaller, and in an alloy it also counts how the atoms share the space.", "Our own script averages the atoms' charges, and gives any maximum of the density on a bond between two like atoms of a non-metal or metalloid to those atoms.", "The remaining notes are on the crystal's structure and ground state.", "In our tests on five chlorides and bromides, the gap in r²SCAN with a U was up to 1.5 eV too narrow. We have tested no fluoride, whose gap may be several eV too narrow.", "r²SCAN+U can choose the wrong magnetic order, or give one to a crystal that really has none.", "Where Cu is beyond divalent, the gap and the moments can be false: r²SCAN with a U gave both to LaCuO₃, whose films are paramagnetic metals (Wang et al., arXiv:2504.07369, 2025)."], "caution": "The crystal's structure or ground state is in some doubt; see the notes after the results.", "structure": {"cell": {"a": 10.126, "b": 6, "c": 7.058, "beta": 124.35}, "sites": [["Li", "2a", 0, 0, 0], ["Li", "4e", 0.25, 0.25, 0], ["Ag", "2d", 0, 0.5, 0.5], ["Ag", "4f", 0.25, 0.25, 0.5], ["Cu", "2b", 0, 0.5, 0], ["F", "4i", 0.2419, 0, 0.1825], ["F", "4i", 0.2747, 0, 0.8183], ["F", "8j", 0.0091, 0.244, 0.8088]], "relaxed_in": "r²SCAN+U (U = 3 eV on Cu)", "starting_structure": "a calculated one from the Alexandria database"}, "values": {"mean_charges_e": {"Li": 0.92, "Ag": 0.73, "Cu": 1.41, "F": -0.79}, "mean_basin_volumes_Å3": {"Li": 2.9, "Ag": 17.8, "Cu": 8.4, "F": 13.1}}, "ground_state": {"method": "r²SCAN+U", "program": "our DFT code", "energy_above_hull_meV_per_atom": 39, "magnetic_order": "ferromagnetic", "kind_of_order_is_decided_in_this_method": false}, "notes_on_the_results": {"notes": ["The remaining notes are on the crystal's structure and ground state.", "The magnetic order is undecided, since the lowest states are too close to rank with confidence."]}, "run_times": {"this_property": ["Our DFT code, r²SCAN+U single point with Bader charges (15 atoms, 240 k-points, spin-polarised): 24 s on 16 vCPUs (Intel Xeon)."]}}